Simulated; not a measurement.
{"formula": "Si", "space_group": "Fd-3m", "property": "a dopant's or impurity's charge states, levels and formation energy", "of": {"defect": "interstitial As"}, "series": ["Guests between the atoms in Si (Fd-3m)", "As between the atoms in different crystals"], "results": {"r²SCAN": {"method": {"name": "r²SCAN supercell at one k-point, searched from several starting structures in PBEsol, with more supplied afterwards, corrected for its size, and set against HSE06's band edges, with the energies of the states that are stable or nearly so from a larger supercell of 128 atoms at four k-points", "program": "VASP 6.6.1 for the supercells and the alignment of the band edges, and our DFT code for the host's permittivities, gap in HSE06 and competing phases, with our own scripts for the search, the relaxations and the size correction", "known_error": "As it's run here, against 10 measured levels of interstitials (all in Si or Ge), this method was 0.08 eV off on average, or 7% of the gap (18% at worst), where guessing mid-gap is 27% off. Any that it didn't find in the gap (2) count as at its edge. That passed our mark. The tests of the method as it's run here weren't blind: the calculation, and our rules for which values count, were refined after results on those cases had been seen, though nothing was fitted to them. Formation energies were checked only for 8 interstitial 3d metals in Si, and were 0.43 eV (16%) from measured ones on average, and mostly too low.", "formation_energies": "They are VASP's, all lowered by 0.02 eV, which is our DFT code's difference from it on single points at a charge of 0, each with its own elements. That is because VASP's PAW files here are lighter."}, "values": {"host_band_gap_in_HSE06_eV": 1.14, "stable_charges": [3, 2, 1, 0, -1], "further_charges_may_be_stable": true, "transition_levels": [{"charges": "+3/+2", "above_valence_band_eV": 0.26, "below_conduction_band_eV": 0.88}, {"charges": "+2/+1", "above_valence_band_eV": 0.28, "below_conduction_band_eV": 0.86}, {"charges": "+1/0", "above_valence_band_eV": 0.54, "below_conduction_band_eV": 0.61}, {"charges": "0/-1", "above_valence_band_eV": 0.83, "below_conduction_band_eV": 0.32}], "formation_energy_with_fermi_level_at_valence_band_top_eV": {"+3": 3.19, "+2": 3.45, "+1": 3.74, "0": 4.27, "-1": 5.1}, "formation_energy_with_fermi_level_in_mid_gap_eV": 4.27, "growth_for_these_energies": {"favours_the_defect": "most", "chemical_potentials_from_elements_at_0_K_eV": {"As": -0.24}, "in_equilibrium_with": ["solid SiAs (structure by analogy)"]}, "unpaired_electrons": {"+3": 0, "+2": 1, "+1": 0, "0": 1, "-1": 0}, "capture_of_a_carrier": {"check_of_the_relaxation_energy": {"method": "r²SCAN in VASP, on its own structures, corrected for each cell's size", "in_the_first_supercell_at_one_k_point_eV": 0.17, "in_128_atoms_with_four_k_points_eV": 0.16}, "charge_before": 1, "captures": "electron", "zero_phonon_line_eV": 0.61, "relaxation_energy_eV": 0.17, "mean_phonon_energy_meV": 29, "huang_rhys_factor": 5.8, "classical_barrier_to_nonradiative_capture_eV": 0.28, "emission_peak_if_radiative_eV": 0.44, "emission_width_at_300_K_eV": 0.23}}, "bader_charges": {"method": "Bader's partition of r²SCAN's density in our DFT code, on VASP's structures and spins, in units of e. They are usually much smaller than formal charges.", "doubt": "For this defect, or for many in silicon, our DFT code warned of the partition, or left some electrons in basins without a nucleus. So all these charges may be far off.", "by_the_cell's_charge": {"+3": {"guest": -1.04, "nearest_neighbours": [{"element": "Si", "count": 4, "mean_charge": 0.14, "in_the_perfect_crystal": 0.0}]}, "+2": {"guest": -1.01, "nearest_neighbours": [{"element": "Si", "count": 5, "mean_charge": 0.13, "in_the_perfect_crystal": 0.0}]}, "+1": {"guest": -0.77, "nearest_neighbours": [{"element": "Si", "count": 5, "mean_charge": -0.04, "in_the_perfect_crystal": 0.0}]}, "0": {"guest": -0.8, "nearest_neighbours": [{"element": "Si", "count": 5, "mean_charge": 0.02, "in_the_perfect_crystal": 0.0}]}, "−1": {"guest": -1.17, "nearest_neighbours": [{"element": "Si", "count": 4, "mean_charge": 0.05, "in_the_perfect_crystal": 0.0}]}}}, "second_code": {"method": "Our DFT code repeated the stable states in r²SCAN as single points on VASP's structures and spins, with its own PAW files and its own energies of the elements. It then searched each for a lower electronic state, with the spin free and the atoms held. The structures, the band edges, any change in a larger supercell and any hydrogen-like estimate are taken from the first calculation, so those aren't checked.", "levels_above_valence_band": {"(+3/+2)": {"VASP_eV": 0.26, "dft_eV": 0.26, "difference_as_percent_of_the_gap": 0.1}, "(+2/+1)": {"VASP_eV": 0.28, "dft_eV": 0.28, "difference_as_percent_of_the_gap": 0.3}, "(+1/0)": {"VASP_eV": 0.54, "dft_eV": 0.53, "difference_as_percent_of_the_gap": -0.4}, "(0/−1)": {"VASP_eV": 0.83, "dft_eV": 0.82, "difference_as_percent_of_the_gap": -0.8}}, "formation_energy_from_the_elements_in_mid_gap": {"VASP_eV": 4.05, "dft_eV": 4.03, "difference_as_percent": -0.5}, "search_by_charge": {"+3": "It found no state more than 0.05 eV lower.", "+2": "It found no state more than 0.05 eV lower.", "+1": "It found no state more than 0.05 eV lower.", "0": "It found no state more than 0.05 eV lower.", "−1": "It found no state more than 0.05 eV lower."}}, "g0w0": {"method": "Our DFT code ran G₀W₀ from r²SCAN, without spin–orbit coupling, on the host's own cell, with a k-mesh of 5×5×5, and on the defect's closed shells, with the supercell's 54 sites and one k-point. A closed shell's quasiparticle gives the level with the atoms held, and our own code corrects that for the cell's size, taking its charge as a point. VASP's energy of the relaxation that follows is added where an electron leaves, and subtracted where one arrives. A level that takes several electrons at once is the mean of its steps. These levels weren't converged in the cell's size or checked against measurements, and a d or f level can depend strongly on the functional from which G₀W₀ starts.", "host's_gap_eV": 1.29, "levels": {"(+3/+2)": {"r²SCAN's_level_as_percent_of_HSE06's_gap": 23, "G₀W₀'s_level_above_its_valence_band_eV": 0.26, "as_percent_of_its_gap": 20, "steps": [{"from_charge": 3, "to_charge": 2, "G₀W₀'s_level_with_the_atoms_held_eV": 0.32, "r²SCAN's_relaxation_energy_eV": 0.08, "change_in_a_larger_supercell_eV": 0.01}]}, "(+1/0)": {"r²SCAN's_level_as_percent_of_HSE06's_gap": 47, "G₀W₀'s_level_above_its_valence_band_eV": 0.57, "as_percent_of_its_gap": 45, "steps": [{"from_charge": 1, "to_charge": 0, "G₀W₀'s_level_with_the_atoms_held_eV": 0.7, "r²SCAN's_relaxation_energy_eV": 0.17, "change_in_a_larger_supercell_eV": 0.05}]}, "(0/−1)": {"r²SCAN's_level_as_percent_of_HSE06's_gap": 72, "G₀W₀'s_level_above_its_valence_band_eV": 0.92, "as_percent_of_its_gap": 71, "steps": [{"from_charge": -1, "to_charge": 0, "G₀W₀'s_level_with_the_atoms_held_eV": 0.89, "r²SCAN's_relaxation_energy_eV": 0.25, "change_in_a_larger_supercell_eV": -0.22}]}}}}, "HSE06": {"method": {"name": "HSE06 supercell at one k-point, with the atoms relaxed from where r²SCAN left them after a search in PBEsol, and from the structures that were supplied afterwards, and corrected for its size, with r²SCAN's changes of energy in a larger supercell of 128 atoms at four k-points", "program": "Our DFT code, after the semilocal runs in VASP 6.6.1, with our own scripts for the search, the relaxations and the size correction", "known_error": "As it's run here, against 9 measured levels of interstitials (all in Si or Ge), this method was 0.13 eV off on average, or 12% of the gap (28% at worst), where guessing mid-gap is 26% off. Any that it didn't find in the gap (2) count as at its edge. That missed our pass mark, since it lacked over a fifth of the levels. It gave no value for 1 more. The tests of the method as it's run here weren't blind: the calculation, and our rules for which values count, were refined after results on those cases had been seen, though nothing was fitted to them."}, "values": {"host_band_gap_eV": 1.14, "stable_charges": [3, 1, 0, -1], "further_charges_may_be_stable": true, "transition_levels": [{"charges": "+3/+1", "above_valence_band_eV": 0.19, "below_conduction_band_eV": 0.95}, {"charges": "+1/0", "above_valence_band_eV": 0.5, "below_conduction_band_eV": 0.65}, {"charges": "0/-1", "above_valence_band_eV": 0.86, "below_conduction_band_eV": 0.28}], "capture_of_a_carrier": {"check_of_the_relaxation_energy": {"method": "r²SCAN in VASP, on its own structures, corrected for each cell's size", "in_the_first_supercell_at_one_k_point_eV": 0.17, "in_128_atoms_with_four_k_points_eV": 0.16}, "charge_before": 1, "captures": "electron", "zero_phonon_line_eV": 0.65, "relaxation_energy_eV": 0.2, "mean_phonon_energy_meV": 29, "huang_rhys_factor": null, "classical_barrier_to_nonradiative_capture_eV": 0.25, "emission_peak_if_radiative_eV": 0.45, "emission_width_at_300_K_eV": 0.25}}}, "DD-RSH-CAM": {"method": {"name": "DD-RSH-CAM supercell at one k-point, with the atoms relaxed from where r²SCAN left them after a search in PBEsol, and from the structures that were supplied afterwards, and corrected for its size, with r²SCAN's changes of energy in a larger supercell of 128 atoms at four k-points", "program": "Our DFT code, after the semilocal runs in VASP 6.6.1, with our own scripts for the search, the relaxations and the size correction", "known_error": "As it's run here, against 9 measured levels of interstitials (all in Si or Ge), this method was 0.23 eV off on average, or 20% of the gap (54% at worst), and mostly too high, where guessing mid-gap is 26% off. Any that it didn't find in the gap (2) count as at its edge. That missed our pass mark, since it lacked over a fifth of the levels. It gave no value for 1 more. The tests of the method as it's run here weren't blind: the calculation, and our rules for which values count, were refined after results on those cases had been seen, though nothing was fitted to them."}, "values": {"host_band_gap_eV": 1.09, "stable_charges": [3, 1, 0, -1], "further_charges_may_be_stable": true, "transition_levels": [{"charges": "+3/+1", "above_valence_band_eV": 0.2, "below_conduction_band_eV": 0.88}, {"charges": "+1/0", "above_valence_band_eV": 0.54, "below_conduction_band_eV": 0.55}, {"charges": "0/-1", "above_valence_band_eV": 0.81, "below_conduction_band_eV": 0.28}], "capture_of_a_carrier": {"check_of_the_relaxation_energy": {"method": "r²SCAN in VASP, on its own structures, corrected for each cell's size", "in_the_first_supercell_at_one_k_point_eV": 0.17, "in_128_atoms_with_four_k_points_eV": 0.16}, "charge_before": 1, "captures": "electron", "zero_phonon_line_eV": 0.55, "relaxation_energy_eV": 0.16, "mean_phonon_energy_meV": 31, "huang_rhys_factor": 5.2, "classical_barrier_to_nonradiative_capture_eV": 0.24, "emission_peak_if_radiative_eV": 0.39, "emission_width_at_300_K_eV": 0.23}}}}, "agreement": "The functionals r²SCAN, HSE06 and DD-RSH-CAM agree that this defect can turn positive (a donor level) or negative (an acceptor level), but not on its charges: in r²SCAN it is stable at a charge of +3, +2, +1, 0 and −1; in HSE06 and DD-RSH-CAM at +3, +1, 0 and −1. A level counts here however deep it is, and needn't dope the crystal. Further charges may be stable in each. Of the levels that can be compared, (+1/0) differs most: r²SCAN, HSE06 and DD-RSH-CAM put it 47%, 44% and 50% of the way up their gaps, and differ by 6% of the gap. These results aren't independent: they share the structures that were supplied, the hybrids otherwise start from r²SCAN's structures and spins, or from each other's, and try no other charge, and r²SCAN takes HSE06's band edges.", "formation_energy_from_the_elements_in_mid_gap": {"about": "The guest comes from its element at 0 K, and any atom that it replaces returns to its own, so no compound limits their chemical potentials. The Fermi level is in the middle of HSE06's gap, and each method has its own lowest charge there. The elements have r²SCAN's structures and magnetic orders in each method, but for weak moments and moves worth under 0.05 eV, and any change that r²SCAN found in a larger supercell is added in each, unless the notes on HSE06 say otherwise. Unless it's noted otherwise, the r²SCAN and rev-vdW-DF2 values are VASP's, shifted by our DFT code's difference from it on single points in r²SCAN. The HSE06 value comes from the same code and supercells as its levels, with no dispersion forces. The rev-vdW-DF2 value comes from single points in VASP on r²SCAN's structures and spins, at each charge within 0.5 eV of the lowest in r²SCAN. HSE06's and rev-vdW-DF2's formation energies haven't been checked against measurements.", "r²SCAN": {"program": "VASP, shifted towards our DFT code", "charge": 0, "energy_eV": 4.03}, "HSE06": {"program": "our DFT code", "charge": 0, "energy_eV": 3.95, "by_charge_with_fermi_level_at_valence_band_top_eV": {"+3": 3.07, "+1": 3.45, "0": 3.95, "−1": 4.81}}, "rev-vdW-DF2": {"program": "VASP, shifted towards our DFT code", "charge": 0, "energy_eV": 3.67}, "agreement": {"on_the_sign": "they agree", "spread_eV": 0.36, "spread_as_percent_of_the_mean_size": 9}}, "explaining_quantities": {"about": "These are for the first supercell, and the charges that came out stable, except those whose energy is only an estimate. Each functional relaxes from the last one's structure, and stops once it's predicted to gain under 8 meV more (16 in r²SCAN, after its first step), so distances may be a few hundredths of an Å off its own minimum, or still the last one's. One k-point can split bonds that should be equal, by as much as 6% for a soft centre in a narrow gap, and so a splitting of that size doesn't show a real distortion. A guest's move off its site may be false too. Orbitals are Kohn–Sham ones at the supercell's one k-point, which misses the band edges, and count from that functional's own valence-band top with no correction for the cell's charge, so they aren't transition levels. The nearest atoms needn't all be bonded.", "host_band_edges_on_r²SCAN's_structure_with_the_mean_potentials_aligned": {"r²SCAN": {"valence_band_top_eV": 0.0, "conduction_band_bottom_eV": 0.79}, "HSE06": {"valence_band_top_eV": -0.26, "conduction_band_bottom_eV": 0.88}}, "host_static_permittivity_in_r²SCAN_principal_values": [11.7, 11.7, 11.7], "r²SCAN": {"moments_and_shares": "within VASP's atomic spheres", "by_charge": {"+3": {"nearest_atoms_Å": {"Si": [2.41, 2.42, 2.46, 2.47, 3.0]}, "largest_move_of_a_host_atom_Å": 2.91, "the_cell's_moment_μB": 0, "highest_filled_orbital": {"eV": -0.3, "percent_on_the_guest": 2}, "lowest_empty_orbital": {"eV": 0.7, "percent_on_the_guest": 10}}, "+2": {"nearest_atoms_Å": {"Si": [2.44, 2.44, 2.44, 2.44, 2.9]}, "largest_move_of_a_host_atom_Å": 2.95, "the_cell's_moment_μB": 1, "moment_on_the_guest_μB": 0.01, "highest_filled_orbital": {"eV": 0.31, "percent_on_the_guest": 3}, "lowest_empty_orbital": {"eV": 0.8, "percent_on_the_guest": 5}}, "+1": {"nearest_atoms_Å": {"Si": [2.34, 2.45, 2.49, 2.53, 2.83]}, "largest_move_of_a_host_atom_Å": 1.52, "the_cell's_moment_μB": 0, "highest_filled_orbital": {"eV": -0.19, "percent_on_the_guest": 2}, "lowest_empty_orbital": {"eV": 0.52, "percent_on_the_guest": 24}}, "0": {"nearest_atoms_Å": {"Si": [2.28, 2.48, 2.55, 2.57, 2.72]}, "largest_move_of_a_host_atom_Å": 1.34, "the_cell's_moment_μB": 1, "moment_on_the_guest_μB": 0.16, "highest_filled_orbital": {"eV": 0.26, "percent_on_the_guest": 32}, "lowest_empty_orbital": {"eV": 0.7, "percent_on_the_guest": 31}}, "-1": {"nearest_atoms_Å": {"Si": [2.24, 2.29, 2.54, 2.61]}, "largest_move_of_a_host_atom_Å": 0.67, "the_cell's_moment_μB": 0, "highest_filled_orbital": {"eV": 0.42, "percent_on_the_guest": 36}, "lowest_empty_orbital": {"eV": 1.3, "percent_on_the_guest": 2}}}}, "HSE06": {"moments_and_shares": "Hirshfeld's and Voronoi's, in our DFT code", "by_charge": {"+3": {"nearest_atoms_Å": {"Si": [2.41, 2.42, 2.45, 2.46, 2.99]}, "largest_move_of_a_host_atom_Å": 2.92, "the_cell's_moment_μB": 0, "highest_filled_orbital": {"eV": -0.37, "percent_on_the_guest": 1}, "lowest_empty_orbital": {"eV": 1.11, "percent_on_the_guest": 4}}, "+1": {"nearest_atoms_Å": {"Si": [2.34, 2.43, 2.49, 2.53, 2.85]}, "largest_move_of_a_host_atom_Å": 1.52, "the_cell's_moment_μB": 0, "highest_filled_orbital": {"eV": -0.2, "percent_on_the_guest": 3}, "lowest_empty_orbital": {"eV": 0.95, "percent_on_the_guest": 14}}, "0": {"nearest_atoms_Å": {"Si": [2.25, 2.3, 2.65, 2.78, 2.79]}, "largest_move_of_a_host_atom_Å": 0.89, "the_cell's_moment_μB": 1, "moment_on_the_guest_μB": 0.36, "highest_filled_orbital": {"eV": 0.17, "percent_on_the_guest": 30}, "lowest_empty_orbital": {"eV": 1.07, "percent_on_the_guest": 28}}, "-1": {"nearest_atoms_Å": {"Si": [2.23, 2.28, 2.56, 2.63]}, "largest_move_of_a_host_atom_Å": 0.68, "the_cell's_moment_μB": 0, "highest_filled_orbital": {"eV": 0.46, "percent_on_the_guest": 27}, "lowest_empty_orbital": {"eV": 1.69, "percent_on_the_guest": 1}}}}, "DD-RSH-CAM": {"moments_and_shares": "Hirshfeld's and Voronoi's, in our DFT code", "by_charge": {"+3": {"nearest_atoms_Å": {"Si": [2.41, 2.42, 2.46, 2.46, 2.99]}, "largest_move_of_a_host_atom_Å": 2.91, "the_cell's_moment_μB": 0, "highest_filled_orbital": {"eV": -0.35, "percent_on_the_guest": 1}, "lowest_empty_orbital": {"eV": 1.08, "percent_on_the_guest": 4}}, "+1": {"nearest_atoms_Å": {"Si": [2.35, 2.44, 2.49, 2.53, 2.84]}, "largest_move_of_a_host_atom_Å": 1.52, "the_cell's_moment_μB": 0, "highest_filled_orbital": {"eV": -0.2, "percent_on_the_guest": 2}, "lowest_empty_orbital": {"eV": 0.93, "percent_on_the_guest": 14}}, "0": {"nearest_atoms_Å": {"Si": [2.28, 2.47, 2.56, 2.58, 2.73]}, "largest_move_of_a_host_atom_Å": 1.33, "the_cell's_moment_μB": 1, "moment_on_the_guest_μB": 0.24, "highest_filled_orbital": {"eV": 0.32, "percent_on_the_guest": 21}, "lowest_empty_orbital": {"eV": 1.06, "percent_on_the_guest": 19}}, "-1": {"nearest_atoms_Å": {"Si": [2.24, 2.29, 2.55, 2.63]}, "largest_move_of_a_host_atom_Å": 0.68, "the_cell's_moment_μB": 0, "highest_filled_orbital": {"eV": 0.42, "percent_on_the_guest": 25}, "lowest_empty_orbital": {"eV": 1.62, "percent_on_the_guest": 1}}}}}, "structure": {"host": {"relaxed_in": "r²SCAN", "relaxed_by": "our DFT code", "origin_choice": 2, "cell": {"a": 5.444}, "sites": [["Si", "8a", 0.125, 0.125, 0.125]], "starting_structure": "a measured one from the Crystallography Open Database"}, "defect_in_r²SCAN": {"supercell_vectors_Å": [[8.167, -8.167, 0.0], [8.167, 0.0, 8.167], [0.0, -8.167, 8.167]], "the_16_nearest_atoms_from_the_guest_by_charge_Å": {"+3": [["Si", -1.35, 1.39, 1.43], ["Si", -1.36, -1.44, -1.4], ["Si", 1.47, 1.39, -1.39], ["Si", 1.43, -1.42, 1.42], ["Si", 3.0, -0.02, 0.02], ["Si", -2.66, 2.7, 0.01], ["Si", -2.67, 0.0, -2.7], ["Si", -2.66, -0.05, 2.75], ["Si", -2.66, -2.75, 0.06], ["Si", 0.05, 2.74, -2.71], ["Si", 0.08, 2.71, 2.74], ["Si", 0.08, -2.75, -2.71], ["Si", 0.06, -2.77, 2.8], ["Si", 2.81, 2.76, 0.05], ["Si", 2.81, -0.04, -2.76], ["Si", 2.81, 0.0, 2.81]], "+2": [["Si", -1.42, 1.41, 1.4], ["Si", 1.38, 1.48, -1.37], ["Si", 1.37, -1.38, 1.47], ["Si", -1.48, -1.38, -1.36], ["Si", 1.69, -1.7, -1.64], ["Si", -2.73, 2.73, 0.01], ["Si", 0.0, 2.73, 2.73], ["Si", -0.05, 2.77, -2.69], ["Si", -2.78, 0.04, -2.69], ["Si", -2.74, 0.0, 2.74], ["Si", 2.71, 2.77, 0.08], ["Si", 2.69, 0.05, 2.79], ["Si", 2.75, 0.14, -2.74], ["Si", -0.06, -2.71, 2.79], ["Si", -2.78, -2.72, 0.08], ["Si", -0.15, -2.76, -2.74]], "+1": [["Si", -0.72, 0.7, 2.11], ["Si", 1.74, -1.71, -0.19], ["Si", 2.21, 0.73, -0.89], ["Si", -0.68, -2.25, -0.94], ["Si", -1.98, 1.94, 0.56], ["Si", 0.75, 1.99, -2.25], ["Si", -1.99, -0.79, -2.23], ["Si", -0.59, 3.29, -0.82], ["Si", -3.31, 0.56, -0.81], ["Si", -0.59, 0.56, -3.57], ["Si", 2.26, -2.22, 1.99], ["Si", 0.82, 1.96, 3.31], ["Si", -2.01, -0.83, 3.32], ["Si", -1.96, -3.51, 0.57], ["Si", 3.52, 1.97, 0.59], ["Si", 3.45, -0.88, -2.13]], "0": [["Si", -0.61, 0.64, 2.1], ["Si", 1.76, -1.75, -0.06], ["Si", 2.34, 0.49, -0.89], ["Si", -0.47, -2.35, -0.92], ["Si", -1.88, 1.89, 0.55], ["Si", -1.82, -0.91, -2.2], ["Si", 0.91, 1.84, -2.21], ["Si", -3.16, 0.47, -0.83], ["Si", -0.46, 3.19, -0.83], ["Si", -0.44, 0.45, -3.57], ["Si", 2.32, -2.31, 2.05], ["Si", -1.84, -0.94, 3.28], ["Si", 0.96, 1.85, 3.28], ["Si", -1.81, -3.63, 0.54], ["Si", 3.64, 1.82, 0.55], ["Si", -3.17, -2.26, 1.87]], "-1": [["Si", -1.02, 0.17, 1.98], ["Si", 1.16, -1.97, -0.08], ["Si", -2.16, 1.31, 0.27], ["Si", 2.28, -0.24, -1.26], ["Si", 0.76, 1.15, -2.46], ["Si", -0.65, 2.52, -1.13], ["Si", -0.59, -3.0, -1.17], ["Si", 0.72, 1.23, 3.06], ["Si", -1.93, -1.52, -2.41], ["Si", -3.35, -0.17, -1.1], ["Si", 2.05, 2.46, 1.56], ["Si", 3.47, 1.13, 0.22], ["Si", -0.6, -0.19, -3.84], ["Si", -2.01, -1.63, 2.96], ["Si", 0.71, 3.87, 0.23], ["Si", 2.15, -2.92, 1.71]]}}}, "notes": {"on all the methods": ["Charges from +3 to −3 were calculated, in a supercell of 54 atoms whose images lie 11.5 Å apart. There, at one mean-value k-point, away from Γ, VASP relaxed 58 defect structures with PBEsol, and then, with r²SCAN, the best at each charge that the defect held. A relaxation stops, often at its first step in the second functional, once it is predicted to gain under 4 meV more in the first or 8 meV in the second (16 after its first step), and that gain is counted. One that runs out of steps may have up to 50 meV left. The size correction (after Kumagai and Oba) uses a static permittivity of 11.7. Of the structures in PBEsol, 36 began from random places, at charges of +1, 0 and −1. Where PBEsol left other forms near the best there, the lowest few were relaxed in r²SCAN too. Last, three in PBEsol began from the best structure of a nearby charge. That stage found no clearly lower state that is counted. After all that, five more structures were supplied, since other runs of ours suggested a lower state or a further stable charge. At +3, +2, 0 and −1 there were four from a separate search of ours for the same defect, in r²SCAN and HSE06, whose moves of the atoms were copied from a wider supercell. At +2 there was one that we had reached by relaxations, at this charge or others, from a structure that a separate search of ours by DFT had found for the same defect in another supercell. Each was relaxed in r²SCAN in the first supercell and, if it was sound there, in the larger one, which decides. That lowered r²SCAN's own state by 0.10 eV at −1. At +3 and +2 it gave the only state that the defect holds by itself in r²SCAN. At 0 it gave no clearly lower state that is counted in r²SCAN. This study's search in PBEsol hadn't reached +3 and +2. Each form that we had reached so was also tried in PBEsol at any nearby charge where it seemed promising, and only the best were supplied.", "But for what was supplied, only its likeliest places and some random ones were calculated, so a lower one may have been missed.", "A guest that takes a host atom's site, and leaves that atom between the others, can count as this defect too, but the search often misses such forms. The values aren't compared with those of the two as separate defects, which may cost less.", "Only the nearest neighbours are listed, so longer bonds may be left out.", "Every value leaves out spin–orbit coupling, which in r²SCAN narrows the host's gap by 0.02 eV (2%).", "The host was relaxed with its symmetry kept. On a coarser k-mesh that both codes took, VASP's gap with the supercell's PAW files differs from our DFT code's in HSE06 by +0.010 eV (+0.9%), and in DD-RSH-CAM by +0.034 eV (+3.1%).", "DD-RSH-CAM's share of exact exchange comes from the electronic permittivity in r²SCAN, and wasn't made self-consistent. Fitted to the screening in the random-phase approximation on r²SCAN's bands, its inverse range is 1.23 Å⁻¹.", "The search can still miss a lower structure. In 91 settled defects of a random sample, twelve further random starting structures at each charge that they held lowered the least energy at some Fermi level by over 0.1 eV in 11, in r²SCAN's first supercell. The median of those falls was 0.4 eV (17% of the gap), and the largest 1.9 eV. Counting unstable charges too, 27 of 424 states fell by over 0.1 eV. This record's values include no such further random structures.", "To scale any error here, 0.1 eV is 8.8% of this crystal's gap in HSE06. The tests and other runs of ours that the methods' notes cite mostly used earlier builds of the programs."], "on r²SCAN": ["Aligned by the mean electrostatic potential, HSE06's valence-band top lies 0.26 eV below r²SCAN's, and its conduction-band bottom 0.09 eV above r²SCAN's, whose gap is 0.79 eV with the supercell's settings. Unless it is said below, a deep level stays put while those edges move, so its depth changes by that edge's shift.", "With r²SCAN, VASP also relaxed the states that are stable or nearly so in a larger supercell, of 128 atoms whose images lie 15.4 Å apart, and corrected them likewise. That changed their energies by +0.04 eV at +3, +0.06 eV at +2, +0.28 eV at +1, +0.33 eV at 0 and +0.11 eV at −1. In that cell they and the perfect crystal were last relaxed with four k-points in place of one, which by itself changed their energies by up to 0.28 eV. The results include those changes, while the structures and the relaxation that follows a capture are the first cell's. Any other charge takes the change of the nearest one that was repeated. Counting from the valence-band top, the first cell alone gave (+3/+1) at 0.15 eV; (+1/0) at 0.48 eV; (0/−1) at 1.04 eV. A still larger cell might move (+2/+1), (0/−1) and the formation energy by up to as much again, either way.", "At a charge of −1, it has 4 Si at 2.24 to 2.61 Å. At a charge of 0, with one unpaired electron and 54% of the atoms' spin on one As and one Si, it has 5 Si at 2.28 to 2.72 Å, and one Si atom has moved 1.3 Å away from it. At a charge of +1, it has 5 Si at 2.34 to 2.83 Å, and one Si atom has moved 1.5 Å away from it. At a charge of +2, with one unpaired electron and 32% of the atoms' spin on one Si, it has 5 Si at 2.44 to 2.90 Å, and one Si atom has moved 3.0 Å away from it. At a charge of +3, it has 4 Si at 2.41 to 2.47 Å, and one Si atom has moved 2.9 Å away from it.", "From its element at 0 K, whatever else that would form, it costs 0.24 eV less.", "At a charge of +1 the defect can capture an electron from the conduction-band bottom, which frees 0.61 eV. The atoms then move, by 2.6 amu^½ Å in mass-weighted distance, and give 0.17 eV to phonons, so the emission peaks at 0.44 eV. By the forces that set off that motion, the phonons' mean energy is 29 meV, and so the Huang–Rhys factor is 5.8. That makes the band 0.17 eV wide at half its height in the cold, and 0.23 eV at 300 K. The two states' parabolas cross 0.28 eV up, which is the classical barrier to capture without light. Any error in HSE06's gap passes into these energies. Stiff modes rule the phonons' mean energy, so the Huang–Rhys factor is a lower bound. In our tests of an earlier version of this method in GaN, emission peaks were 0.15 to 0.9 eV too low, or 4 to 26% of its gap.", "That near the valence-band top, and at so high a charge, (+3/+2) and (+2/+1) may not lie in the gap at all, given the error of the correction for the cell's size. The study stops at a charge of +3, though the defect may have more electrons to lose. So a level may be missing, and the formation energy too high where the Fermi level is low.", "With the Fermi level at the valence-band top, the formation energy is 8.25 eV at a charge of −2 and 10.31 eV at −3. By these runs those charges are never stable, and in a larger cell the defect may not keep them.", "The size correction reaches 1.8 eV in the first supercell, so the energy at a charge of +3 is less sure. The charge +2 is stable by only 0.01 eV, which is within this method's error, so it may not be stable at all.", "The chemical potentials rest on energies at 0 K in r²SCAN, by our DFT code, of the elements, the host and any competing phases, each relaxed within its symmetry and searched for lower magnetic states in small cells. Those phases were picked from lists of known and predicted crystals by earlier calculations and learned potentials' estimates, so one may have been missed. Unmeasured cells that seem to be only the host with a little of the guest weren't counted.", "The potentials depend on a compound of which our lists have no measured structure. If it isn't really so stable, the defect would usually cost less.", "At a charge of +3 and +2 it has in effect taken one Si's site in the first supercell, so the atom without a site is the host's."], "on HSE06": ["Our DFT code then relaxed the perfect cell and ten of the defect's structures in HSE06, on the same lattice. The perfect cell's atoms hardly moved. The valence-band top is the perfect cell's highest level, moved by HSE06's step from its k-point to the true top, and the gap of 1.1 eV is HSE06's by our DFT code.", "At each structure's end our DFT code searched for a lower electronic state, with the net spin free. The atoms were held in that search, so it can miss a state that is lower only once they have moved. For the states that count it found none more than 0.03 eV lower.", "Last, this hybrid relaxed the defect straight from each supplied structure. At +3, +2, 0 and −1 that gave the state that counts, whose gain on relaxing is from there.", "With r²SCAN, VASP also relaxed the states that are stable or nearly so in a larger supercell, of 128 atoms whose images lie 15.4 Å apart, and corrected them likewise. That changed their energies by +0.04 eV at +3, +0.06 eV at +2, +0.28 eV at +1, +0.33 eV at 0 and +0.11 eV at −1. In that cell they and the perfect crystal were last relaxed with four k-points in place of one, which by itself changed their energies by up to 0.28 eV. HSE06 wasn't run in that cell, and its energies at those charges are given the same changes. A still larger cell might move a level by up to as much again, either way. Any other charge takes the change of the nearest one that was repeated. But the hybrid's state takes +0.29 eV at 0 instead, which is r²SCAN's change for another of its structures or spins.", "As the Fermi level rises through the gap, the defect's charge goes from +3 to +1, then 0, then −1. (+3/+1) lies 0.19 eV above the valence-band top and 0.95 eV below the conduction-band bottom. It takes more than one electron at once, but there the charge +2 lies 0.10 eV higher, so near that a negative U isn't shown. (+1/0) lies 0.50 eV above the valence-band top and 0.65 eV below the conduction-band bottom. (0/−1) lies 0.86 eV above the valence-band top and 0.28 eV below the conduction-band bottom.", "Counting from the valence-band top, the study from r²SCAN's energies, in the same gap, has (+3/+2) at 0.26 eV; (+2/+1) at 0.28 eV; (+1/0) at 0.53 eV; (0/−1) at 0.83 eV.", "At a charge of −1, it has 4 Si at 2.23 to 2.63 Å. At a charge of 0, with one unpaired electron and 36% of the atoms' spin on one As, it has 3 Si at 2.25 to 2.65 Å, and one Si atom has moved 0.9 Å away from it. At a charge of +1, it has 5 Si at 2.34 to 2.85 Å, and one Si atom has moved 1.5 Å away from it. At a charge of +3, it has 4 Si at 2.41 to 2.46 Å, and one Si atom has moved 2.9 Å away from it.", "The defect's own relaxation in HSE06 gained 0.02 eV at +3, 0.01 eV at +2, 0.01 eV at +1, 0.06 eV at 0, 0.09 eV at −1, 0.01 eV at −2 and 0.01 eV at −3.", "At a charge of +1 the defect can capture an electron from the conduction-band bottom, which frees 0.65 eV. The atoms then move, by 6.0 amu^½ Å in mass-weighted distance, and give 0.20 eV to phonons, so the emission peaks at 0.45 eV. By the forces that set off that motion, the phonons' mean energy is 29 meV. That makes the band 0.18 eV wide at half its height in the cold, and 0.25 eV at 300 K. The two states' parabolas cross 0.25 eV up, which is the classical barrier to capture without light. Any error in HSE06's gap passes into these energies. Stiff modes rule the phonons' mean energy, and far softer ones the atoms' motion, so that Huang–Rhys factor can't be trusted. This hybrid's light, as it's calculated here, wasn't checked against measurement.", "That near the valence-band top, and at so high a charge, (+3/+1) may not lie in the gap at all, given the error of the correction for the cell's size. The study stops at a charge of +3, though the defect may have more electrons to lose. So a level may be missing where the Fermi level is low.", "At a charge of +3 it has in effect taken one Si's site in the first supercell, so the atom without a site is the host's."], "on DD-RSH-CAM": ["Our DFT code then relaxed the perfect cell and ten of the defect's structures in DD-RSH-CAM, on the same lattice. The perfect cell's atoms hardly moved. The valence-band top is the perfect cell's highest level, moved by DD-RSH-CAM's step from its k-point to the true top, and the gap of 1.1 eV is DD-RSH-CAM's by our DFT code. DD-RSH-CAM's share of exact exchange falls from 100% at short range to 8% at long range, which is the inverse of the crystal's electronic permittivity, and is half way between at 0.4 Å.", "At each structure's end our DFT code searched for a lower electronic state, with the net spin free. The atoms were held in that search, so it can miss a state that is lower only once they have moved. For the states that count it found none more than 0.03 eV lower.", "Last, this hybrid relaxed the defect straight from each supplied structure. At +3, +2 and −1 that gave the state that counts, whose gain on relaxing is from there. At 0 that gave no clearly lower state that is counted.", "With r²SCAN, VASP also relaxed the states that are stable or nearly so in a larger supercell, of 128 atoms whose images lie 15.4 Å apart, and corrected them likewise. That changed their energies by +0.04 eV at +3, +0.06 eV at +2, +0.28 eV at +1, +0.33 eV at 0 and +0.11 eV at −1. In that cell they and the perfect crystal were last relaxed with four k-points in place of one, which by itself changed their energies by up to 0.28 eV. DD-RSH-CAM wasn't run in that cell, and its energies at those charges are given the same changes. A still larger cell might move a level by up to as much again, either way. Any other charge takes the change of the nearest one that was repeated.", "As the Fermi level rises through the gap, the defect's charge goes from +3 to +1, then 0, then −1. (+3/+1) lies 0.20 eV above the valence-band top and 0.88 eV below the conduction-band bottom. It takes more than one electron at once, but there the charge +2 lies 0.06 eV higher, so near that a negative U isn't shown. (+1/0) lies 0.54 eV above the valence-band top and 0.55 eV below the conduction-band bottom. (0/−1) lies 0.81 eV above the valence-band top and 0.28 eV below the conduction-band bottom.", "Counting from the valence-band top, the study from r²SCAN's energies, in HSE06's gap of 1.1 eV, has (+3/+2) at 0.26 eV; (+2/+1) at 0.28 eV; (+1/0) at 0.53 eV; (0/−1) at 0.83 eV. That puts (+3/+2) 0.88 eV, (+2/+1) 0.86 eV, (+1/0) 0.61 eV and (0/−1) 0.31 eV below HSE06's conduction-band bottom.", "At a charge of −1, it has 4 Si at 2.24 to 2.63 Å. At a charge of 0, with one unpaired electron and 37% of the atoms' spin on one As and one Si, it has 5 Si at 2.28 to 2.73 Å, and one Si atom has moved 1.3 Å away from it. At a charge of +1, it has 5 Si at 2.35 to 2.84 Å, and one Si atom has moved 1.5 Å away from it. At a charge of +3, it has 4 Si at 2.41 to 2.46 Å, and one Si atom has moved 2.9 Å away from it.", "The defect's own relaxation in DD-RSH-CAM gained 0.02 eV at +3, 0.01 eV at +2, 0.01 eV at +1, 0.01 eV at 0, 0.10 eV at −1, 0.01 eV at −2 and 0.01 eV at −3.", "At a charge of +1 the defect can capture an electron from the conduction-band bottom, which frees 0.55 eV. The atoms then move, by 2.7 amu^½ Å in mass-weighted distance, and give 0.16 eV to phonons, so the emission peaks at 0.39 eV. By the forces that set off that motion, the phonons' mean energy is 31 meV, and so the Huang–Rhys factor is 5.2. That makes the band 0.17 eV wide at half its height in the cold, and 0.23 eV at 300 K. The two states' parabolas cross 0.24 eV up, which is the classical barrier to capture without light. Any error in DD-RSH-CAM's gap passes into these energies. Stiff modes rule the phonons' mean energy, so the Huang–Rhys factor is a lower bound. This hybrid's light, as it's calculated here, wasn't checked against measurement.", "That near the valence-band top, and at so high a charge, (+3/+1) may not lie in the gap at all, given the error of the correction for the cell's size. The study stops at a charge of +3, though the defect may have more electrons to lose. So a level may be missing where the Fermi level is low.", "At a charge of +3 it has in effect taken one Si's site in the first supercell, so the atom without a site is the host's."]}, "run_times": ["HSE06 single point, with a search for lower states, in our DFT code (54 atoms): 11 s on one H100.", "HSE06 relaxation, with a search for lower states, in our DFT code, 6 runs (54 to 55 atoms): 11 to 17 s each on one H200.", "HSE06 band edges of the host in our DFT code (2 atoms): 4 s on 16 vCPUs (AMD EPYC).", "DD-RSH-CAM single point, with a search for lower states, in our DFT code (54 atoms): 16 s on one H100.", "DD-RSH-CAM relaxation, with a search for lower states, in our DFT code, 2 runs (54 to 55 atoms): 11 to 16 s each on one H100.", "DD-RSH-CAM band edges of the host in our DFT code (2 atoms): 5 s on 16 vCPUs (AMD EPYC).", "DD-RSH-CAM relaxation, with a search for lower states, in our DFT code, 5 runs (55 atoms): 14 to 24 s each on one H200.", "HSE06 relaxation, with a search for lower states, in our DFT code, 4 runs (55 atoms): 132 to 229 s each on 8 vCPUs (AMD EPYC).", "HSE06 relaxation, with a search for lower states, in our DFT code (55 atoms): 13 s on one H100.", "HSE06 single point, with a search for lower states, in our DFT code (55 atoms): 82 s on 8 vCPUs (AMD EPYC).", "DD-RSH-CAM relaxation, with a search for lower states, in our DFT code, 4 runs (55 atoms): 127 to 238 s each on 8 vCPUs (AMD EPYC, Intel Xeon).", "DD-RSH-CAM single point, with a search for lower states, in our DFT code (55 atoms): 87 s on 8 vCPUs (AMD EPYC).", "HSE06 single point of a reference in our DFT code (2 atoms): 28 s on 8 vCPUs (AMD EPYC).", "r²SCAN single point, with a search for lower states, in our DFT code, 6 runs (54 to 55 atoms): 21 to 31 s each on 8 vCPUs (AMD EPYC).", "r²SCAN single point of a reference in our DFT code (2 atoms): 5 s on 8 vCPUs (AMD EPYC).", "G₀W₀ of the host in our DFT code (2 atoms): 5 s on 16 vCPUs (AMD EPYC).", "G₀W₀ of a doped supercell in our DFT code, 3 runs (55 atoms): 23 to 68 s each on 16 vCPUs (AMD EPYC, Intel Xeon)."]}